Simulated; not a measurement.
{"material": "amorphous Al₇₂Hf₁₂Zr₉Y₇ oxide", "nominal_atomic_percent": {"Al": 27.64, "Hf": 4.61, "O": 61.61, "Y": 2.69, "Zr": 3.45}, "how_its_cells_were_made": "The learned potential PET-MAD-S 1.6 cooled 6 melts of about 99 atoms (starting temperature 2900 to 3600 K) at 65 to 79 K/ps, with its pressure corrected to DFT's, to 45% of their starting temperature, and then to 300 K in a few ps. VASP, in r²SCAN+rVV10 without spin, then relaxed each glass's atoms and volume at 0 K. Springs kept the hot anions from pairing. So fast a quench leaves more disorder than a real glass has, and the composition may really crystallise or unmix.", "cell": "Number 2 of 6. One cell's values scatter about the glass's.", "atoms_in_the_cell": {"Al": 28, "Hf": 4, "O": 61, "Y": 2, "Zr": 4}, "structure": {"method": "A learned potential's quench, last relaxed in r²SCAN+rVV10 by our DFT code.", "cubic_cell_side_angstrom": 10.563, "positions_angstrom": {"Al": [[0.86, 9.47, 0.37], [9.09, 3.89, 9.22], [10.07, 7.14, 6.54], [2.81, 1.9, 2.36], [4.89, 3.09, 9.88], [8.14, 8.9, 0.09], [0.0, 0.45, 3.19], [1.45, 9.33, 5.84], [3.22, 7.43, 1.25], [7.9, 2.08, 3.88], [5.14, 8.32, 9.36], [7.79, 2.31, 6.91], [4.12, 9.86, 1.02], [2.8, 4.51, 1.19], [10.14, 6.92, 9.27], [6.54, 0.65, 9.13], [6.56, 5.44, 8.72], [3.83, 5.54, 8.01], [1.68, 4.17, 4.03], [9.27, 8.76, 2.72], [5.77, 9.11, 5.89], [2.23, 1.5, 5.19], [5.05, 0.62, 3.42], [7.21, 7.68, 7.62], [2.03, 7.87, 8.43], [5.02, 1.46, 6.4], [8.03, 5.82, 0.65], [1.93, 3.29, 9.32]], "Hf": [[10.28, 3.09, 1.57], [3.07, 0.46, 8.54], [6.32, 4.97, 5.41], [10.11, 0.91, 9.01]], "O": [[1.08, 0.21, 4.77], [3.98, 1.02, 1.47], [2.35, 6.07, 0.77], [0.77, 2.48, 8.31], [1.51, 3.5, 0.45], [0.04, 9.67, 1.97], [6.76, 9.59, 9.79], [6.15, 2.87, 6.39], [5.15, 9.66, 2.55], [4.09, 9.84, 9.73], [2.2, 9.4, 7.51], [6.5, 7.09, 9.26], [3.97, 6.95, 2.77], [4.43, 3.95, 0.78], [1.1, 1.59, 2.32], [0.88, 8.05, 9.78], [7.06, 5.92, 7.1], [9.53, 9.92, 10.21], [1.98, 5.53, 5.02], [9.76, 5.66, 5.69], [8.34, 1.47, 5.47], [9.14, 10.05, 3.93], [9.29, 1.81, 2.82], [9.73, 7.15, 3.01], [7.73, 8.73, 1.84], [2.69, 8.37, 5.14], [3.48, 1.41, 3.95], [6.26, 2.08, 10.07], [2.41, 4.58, 8.24], [5.21, 0.72, 7.96], [3.39, 2.31, 9.36], [5.39, 7.93, 4.68], [9.02, 7.56, 7.93], [9.5, 2.53, 10.29], [0.21, 4.32, 3.12], [0.92, 6.8, 7.54], [10.42, 0.11, 7.25], [3.24, 1.34, 6.6], [5.09, 4.53, 8.79], [4.49, 5.72, 6.39], [7.27, 6.32, 4.16], [2.48, 9.05, 1.18], [5.48, 0.18, 5.22], [8.91, 7.22, 0.02], [7.99, 0.96, 8.08], [6.32, 1.82, 3.14], [1.37, 0.28, 9.84], [8.75, 4.56, 1.68], [10.43, 8.57, 5.68], [7.67, 4.72, 9.84], [5.54, 8.54, 7.53], [10.28, 5.15, 9.18], [7.69, 3.82, 4.22], [2.79, 3.67, 2.75], [6.56, 6.05, 1.56], [1.35, 2.98, 5.27], [4.99, 4.82, 3.99], [7.54, 8.85, 6.2], [3.61, 7.16, 8.77], [8.87, 3.5, 7.53], [4.81, 8.06, 0.64]], "Y": [[0.61, 4.38, 6.93], [6.02, 4.0, 2.31]], "Zr": [[3.58, 6.71, 4.76], [9.11, 5.5, 3.74], [9.04, 10.14, 5.96], [5.95, 7.7, 2.68]]}}, "density": {"method": "The volume that VASP's r²SCAN+rVV10 gave after the learned potential's quench.", "known_error": "It was 4% from the measured density (root mean square) in 45 oxide glasses and dense films.", "g_per_cm3": 4.21}, "thermal_conductivity": {"method": "Calculated by the harmonic theory of Allen and Feldman, in r²SCAN+rVV10 without spin, by our plane-wave PAW DFT code. That relaxed the cell's atoms again at its volume, to 0.003 eV/Å, and found its force constants by perturbation theory, at 500 eV and Γ. They were interpolated to 4×4×4 wavevectors, with the long-ranged forces of the Born charges. A mode's diffusivity sums its couplings to the others by the heat flux, and we gave that sum's delta function a Gaussian's standard deviation of 1.4 meV, which is four spacings of the lower half of the modes. The modes have Bose–Einstein statistics, and the structure is frozen at every temperature. Anharmonicity, the long free paths of sound waves, any electrons' heat and a film's interfaces are left out.", "known_error": "It usually reads low, and it failed its check on films. For about 55 bulk oxide glasses at room temperature, it gave a median 0.8 of the measured value, and 0.65 to 1.1 for eight in ten. About a quarter of those were measured as diffusivities, which we multiplied by our own heat capacities. For 19 oxide and nitride films the median was 0.8 too, but that range was 0.5 to 1.6, and it predicted the changes between one laboratory's films no better than assuming none. In–Zn and In–Ga–Zn oxides read 0.45 to 0.75, and no oxide of Hf or Zr could be checked. Other temperatures are nearly unchecked, and the cold values can be much lower still, as Si₃N₄'s was at 100 K.", "at_300_k_w_per_m_k": 1.05, "along_x_y_and_z_at_300_k_w_per_m_k": [1.06, 1.03, 1.06], "by_temperature_w_per_m_k": {"100 K": 0.444, "150 K": 0.666, "200 K": 0.832, "250 K": 0.955, "300 K": 1.05, "400 K": 1.17, "500 K": 1.23, "600 K": 1.28}}, "dielectric_response": {"method": "Perturbation theory in r²SCAN+rVV10 by our DFT code, on a shifted 2×2×2 mesh, with the ions' part from the harmonic modes at Γ. One soft mode can dominate that part in a cell.", "known_error": "These weren't themselves checked against measurements. In 356 oxide cells both constants were a median 2% above those of a method in VASP, whose static constant erred by about 25% against measured oxides. That one was 1.6 to 1.8 times too high for five of nine films with much La or Zr, and only 0.4 to 0.6 of the four highest measured constants, those of Nb₂O₅, SrTa₂O₆, LaLuO₃ and a bismuth borate.", "electronic_dielectric_constant": 3.16, "static_dielectric_constant": 10.9, "mean_born_charges_e": {"Al": 2.79, "Hf": 4.65, "O": -2.01, "Y": 3.73, "Zr": 4.57}}, "run_times": ["r²SCAN+rVV10 relaxation, perturbation theory with a field and Allen–Feldman sums in our DFT code (99 atoms): 457 s on 16 vCPUs (AMD EPYC)."]}